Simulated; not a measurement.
{"material": "amorphous Ge₃₆Si₁₄Se₅₀", "nominal_atomic_percent": {"Ge": 36.0, "Se": 50.0, "Si": 14.0}, "how_its_cells_were_made": "A learned potential (a NEP) cooled 6 melts of about 100 atoms (starting temperature 1200 K) at 0.7 K/ps, under 0.3 GPa, and another, PET-MAD, annealed them. VASP, in r²SCAN+rVV10 without spin, then relaxed each glass's atoms and volume at 0 K. The melts were cooled under a load, which was chosen to bring six trial glasses near their measured densities. So fast a quench leaves more disorder than a real glass has, and the composition may really crystallise or unmix.", "cell": "Number 1 of 6. One cell's values scatter about the glass's.", "atoms_in_the_cell": {"Ge": 36, "Se": 50, "Si": 14}, "structure": {"method": "A learned potential's quench, last relaxed in r²SCAN+rVV10 by our DFT code.", "cubic_cell_side_angstrom": 13.83, "positions_angstrom": {"Ge": [[13.28, 11.25, 4.98], [1.33, 1.05, 7.23], [11.23, 12.89, 2.65], [0.84, 2.17, 3.6], [0.22, 12.52, 7.78], [4.73, 11.68, 5.21], [5.84, 8.08, 5.23], [3.7, 8.12, 6.49], [3.71, 0.86, 10.78], [11.77, 5.21, 4.7], [5.28, 7.73, 2.84], [6.83, 11.1, 1.38], [8.55, 8.57, 3.1], [2.74, 7.63, 2.82], [1.55, 4.61, 3.36], [11.94, 3.07, 5.99], [5.1, 0.88, 7.46], [1.06, 5.37, 6.73], [2.49, 1.17, 5.04], [0.1, 8.69, 5.2], [0.82, 1.56, 1.2], [12.98, 10.39, 0.77], [1.89, 4.83, 0.95], [3.7, 4.74, 4.65], [0.94, 0.97, 11.52], [3.6, 5.6, 7.04], [4.91, 13.62, 13.52], [4.32, 9.79, 13.62], [7.06, 8.45, 1.13], [9.22, 6.32, 13.74], [1.42, 8.17, 11.13], [9.42, 7.54, 11.48], [11.76, 0.58, 13.71], [6.28, 13.8, 4.93], [0.13, 6.16, 4.6], [9.24, 11.24, 9.61]], "Se": [[10.53, 9.51, 8.43], [7.21, 4.82, 13.36], [10.8, 11.87, 11.5], [5.68, 1.53, 1.28], [3.6, 6.18, 13.79], [10.63, 4.55, 12.53], [4.52, 2.45, 4.87], [12.36, 8.47, 2.26], [6.64, 3.03, 8.08], [8.06, 6.57, 9.69], [1.57, 6.07, 10.06], [13.65, 12.03, 2.67], [10.8, 11.19, 4.64], [7.86, 12.78, 2.98], [3.11, 2.05, 8.56], [2.45, 9.31, 4.69], [11.85, 6.15, 9.12], [4.46, 11.73, 1.4], [5.9, 13.68, 9.73], [10.33, 6.71, 5.84], [12.14, 1.42, 11.28], [2.01, 9.28, 0.98], [5.54, 5.22, 2.93], [6.65, 6.08, 6.4], [10.63, 5.11, 2.61], [7.37, 12.68, 13.28], [4.86, 7.62, 10.93], [8.6, 1.73, 11.19], [7.73, 9.53, 5.16], [12.64, 1.22, 4.62], [3.66, 11.18, 11.69], [0.87, 13.45, 13.62], [9.38, 1.85, 0.86], [6.35, 9.88, 8.35], [12.63, 2.68, 0.78], [13.06, 9.19, 11.29], [0.39, 8.87, 7.69], [11.68, 13.27, 8.06], [8.2, 13.73, 6.58], [10.28, 2.87, 7.72], [10.4, 11.1, 0.95], [2.91, 12.92, 4.07], [0.0, 3.23, 7.55], [4.95, 2.98, 11.32], [8.11, 9.67, 11.48], [3.54, 11.93, 7.47], [2.53, 2.76, 0.04], [0.53, 12.52, 10.38], [8.11, 2.95, 4.57], [0.03, 6.04, 0.06]], "Si": [[6.8, 8.41, 10.03], [1.73, 7.46, 13.39], [10.58, 9.74, 2.8], [8.37, 2.14, 6.71], [8.8, 3.33, 12.87], [7.59, 0.41, 1.15], [4.03, 9.83, 8.17], [7.36, 5.13, 4.5], [11.32, 8.18, 10.06], [6.6, 1.98, 10.2], [0.12, 6.7, 8.41], [3.4, 9.34, 10.38], [9.2, 6.41, 3.85], [12.12, 13.17, 10.26]]}}, "density": {"method": "The volume that VASP's r²SCAN+rVV10 gave after the learned potential's quench.", "known_error": "It was about 4% under the measured density in 32 chalcogenide glasses and films.", "g_per_cm3": 4.37}, "thermal_conductivity": {"method": "Calculated by the harmonic theory of Allen and Feldman, in r²SCAN+rVV10 without spin, by our plane-wave PAW DFT code. That relaxed the cell's atoms again at its volume, to 0.003 eV/Å, and found its force constants by perturbation theory, at 300 eV and Γ. They were interpolated to 4×4×4 wavevectors, with the long-ranged forces of the Born charges. A mode's diffusivity sums its couplings to the others by the heat flux, and we gave that sum's delta function a Gaussian's standard deviation of 0.48 meV, which is four spacings of the lower half of the modes. The modes have Bose–Einstein statistics, and the structure is frozen at every temperature. Anharmonicity, the long free paths of sound waves, any electrons' heat and a film's interfaces are left out.", "known_error": "It usually reads low, and it failed its check on changes. For about 35 chalcogenide glasses and films at room temperature, it gave a median of about 0.75 of the measured value, and 0.6 to 1.15 for eight in ten. Most bulk selenides read about 0.7, as did Ge₂Sb₂Te₅, the best-measured film, while one laboratory's films and two Te-rich glasses mostly read high. It followed the changes among bulk Ge–Ga–Se glasses, but among like tellurides it did worse than assuming none. Other temperatures are unchecked, and many such glasses soften or crystallise below 600 K.", "at_300_k_w_per_m_k": 0.19, "along_x_y_and_z_at_300_k_w_per_m_k": [0.234, 0.166, 0.171], "by_temperature_w_per_m_k": {"100 K": 0.168, "150 K": 0.18, "200 K": 0.186, "250 K": 0.189, "300 K": 0.19, "400 K": 0.192, "500 K": 0.193, "600 K": 0.193}}, "dielectric_response": {"method": "Perturbation theory in r²SCAN+rVV10 by our DFT code, on one shifted k-point, with the ions' part from the harmonic modes at Γ. One soft mode can dominate that part in a cell.", "known_error": "These weren't checked against measurements, and defect levels in a quenched cell's gap can inflate them. In 99 chalcogenide cells the electronic constant was a median 6% above that of a method in VASP, and the static one 9%. In this cell, the program warned that the k-points may be too few for this response.", "electronic_dielectric_constant": 10.7, "static_dielectric_constant": 24.3, "mean_born_charges_e": {"Ge": 1.44, "Se": -1.65, "Si": 2.2}}, "run_times": ["r²SCAN+rVV10 relaxation, perturbation theory with a field and Allen–Feldman sums in our DFT code (100 atoms): 944 s on 16 vCPUs (AMD EPYC)."]}